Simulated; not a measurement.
{"formula": "LaAu2Ge2", "space_group": "I4/mmm", "property": "relaxed structure and ground state", "method": {"name": "revPBE+D3", "program": "dft", "in_general": "The crystal is relaxed with density functional theory in a plane-wave PAW code, using revPBE+D3, with spin. That is revPBE, a GGA functional, with the D3(BJ) correction for dispersion forces. DFT starts from a learned potential's guess (PET-MAD or PET-OMat) where that lies near the starting structure, and from the starting structure too where the guess goes far. A few collinear magnetic orders are tried wherever a moment survives, and the relaxation keeps the starting symmetry unless such an order lowers it. All this is at 0 K, for perfectly ordered crystals, without zero-point energy, spin–orbit coupling or a Hubbard U."}, "structure": {"cell": {"a": 4.382, "c": 10.536}, "sites": [["La", "2a", 0, 0, 0], ["Au", "4d", 0, 0.5, 0.25], ["Ge", "4e", 0, 0, 0.3845]], "relaxed_in": "revPBE+D3", "starting_structure": "a calculated one from the Alexandria database", "before_relaxation": {"space_group": "I4/mmm", "cell": {"a": 4.516, "c": 10.514}, "sites": [["La", "2a", 0, 0, 0], ["Au", "4d", 0, 0.5, 0.25], ["Ge", "4e", 0, 0, 0.3815]]}}, "values": {"volume_Å3_per_atom": 20.23, "density_g_per_cm3": 11.13, "formation_energy_eV_per_atom": -0.625, "band_gap_eV": 0.0, "magnetic_order": "none"}, "notes_on_the_results": {"notes": ["Relaxed LaAu₂Ge₂: space group I4/mmm, 5 atoms in the primitive cell, 20.23 Å³ per atom, 11.13 g/cm³", "Neighbours: La has 8 Ge at 3.33 Å and 8 Au at 3.43 Å. Au has 4 Ge at 2.61 Å, 4 Au at 3.10 Å and 4 La at 3.43 Å. Ge has 1 Ge at 2.43 Å, 4 Au at 2.61 Å and 4 La at 3.33 Å.", "Formation energy: −0.625 eV per atom, from double hcp La (space group P6_3/mmc), fcc Au (space group Fm-3m) and Ge (space group Fd-3m).", "Magnetism: no moments. No lower state came from starting with parallel spins.", "Band gap (revPBE+D3): none, so it is a metal. The density of states at the Fermi level, averaged over about 0.1 eV, is 0.28 per eV per atom."]}, "run_times": {"this_calculation": ["The learned potential PET-MAD, first guess at the structure, which DFT may not use (5 atoms): 12 s on 4 vCPUs (Intel Xeon).", "revPBE+D3 single point, 5 runs (5 atoms): from 4 s (75 k-points, spin-polarised) to 9 s (400 k-points, spin-polarised, light settings) on 4 vCPUs (AMD EPYC), summing to 28 s.", "revPBE+D3 relaxation, 2 runs (5 atoms, 5 steps): 9 s (400 k-points) and 15 s (864 k-points) on 4 vCPUs (AMD EPYC).", "revPBE+D3 single point with band energies (5 atoms, 512 k-points, bands at 199 k-points): 14 s on 4 vCPUs (AMD EPYC).", "s-dftd3, D3 dispersion energies at several volumes (5 atoms): 1 s on 4 vCPUs (Intel Xeon).", "Together these used 5.3 vCPU-minutes."]}}